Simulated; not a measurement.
{"formula": "C10H22Cl6Ga2Se2", "space_group": "P-1", "property": "relaxed structure and formation energy", "method": {"name": "r²SCAN+rVV10", "program": "dft", "known_error": "On molecular and organic crystals with hydrogen in our tests, none with a Hubbard U, it put 14 formation energies 0.1 eV per atom below their measured enthalpies, and made volumes 5% too small, on average. Its competing phases and elements may have used any of our builds. Put on one zero, their energies agreed within 0.13 meV per atom in nine of ten, but about one magnetic run in fifty ended in another state."}, "notes": ["The hull is built from a list of measured and predicted phases of these elements, in the same method. Most of those were relaxed by a learned potential and then loosely by DFT, which in a few left the potential's cell as it was.", "The formation energy leaves out zero-point energy, which matters with so much hydrogen.", "The cohesive energy is relative to free atoms, and not to free molecules.", "The groups are judged by their atoms' distances, and leave out bonds to metals.", "A label such as C1 counts that element's sites, in the structure's order.", "Our list of phases has no other structure of this formula, so none was compared.", "In a crystal of molecules, the gap in r²SCAN+rVV10 was typically 35 to 45% narrower than by G₀W₀ in our tests."], "values": {"formation_energy_eV_per_atom": -0.406, "energy_above_hull_meV_per_atom": 22, "cohesive_energy_eV_per_atom": 3.93, "band_gap_eV": 4.73, "gap_is_direct": false, "least_direct_gap_eV": 4.74, "density_g_per_cm3": 2.11, "volume_Å3_per_atom": 12.22, "magnetic_order": "none", "covalent_groups_of_non_metals_per_formula_unit": {"C10H22Se2": 1}, "dimensions_of_bonding": 0, "is_polar": false, "nearest_neighbours_Å": {"C–H": 1.09, "C–Se": 1.98, "Ga–Cl": 2.16}, "neighbours": {"Ga": "3 Cl (1 at 2.16, 1 at 2.17 and 1 at 2.18 Å) and 1 Se at 2.46 Å [GaCl₃Se tetrahedron, angles 105 to 114°]", "C1 and C3": "2 H at 1.09 to 1.10 Å (106 to 107° apart) and 2 C at 1.52 to 1.53 Å (C–C–C 112°)", "C2": "3 H at 1.09 Å and 1 C at 1.52 Å", "C4 and C5": "2 H at 1.09 Å (109 to 110° apart), 1 C at 1.51 to 1.52 Å and 1 Se at 1.98 Å (C–C–Se 109°)", "H1, H2, H3, H4, H5, H6, H7, H8, H9, H10 and H11": "1 C at 1.09 to 1.10 Å", "Se": "2 C at 1.98 Å (99° apart) and 1 Ga at 2.46 Å", "Cl1, Cl2 and Cl3": "1 Ga at 2.16 to 2.18 Å"}, "lowest_mixture_of_other_formulas": [{"formula": "CH4", "space_group": "I-43m", "share_of_atoms": 0.655, "formation_energy_eV_per_atom": -0.258, "structure_is_from": "the Materials Project"}, {"formula": "GaCl3", "space_group": "P2_1/c", "share_of_atoms": 0.191, "formation_energy_eV_per_atom": -1.366, "structure_is_by_analogy": true}, {"formula": "C", "share_of_atoms": 0.107}, {"formula": "Se", "share_of_atoms": 0.048}], "energy_above_that_mixture_meV_per_atom": 22}, "measured": ["Measured at 120 K: a = 6.287 Å, b = 7.220 Å, c = 13.008 Å, α = 85.58°, β = 84.83° and γ = 65.54° (Gurnani et al., Dalton Transactions, 2008; COD 7004671). The relaxed volume is 4.0% smaller. In the measured cell, the relaxed fractional coordinates put every atom but H within 0.09 Å of its measured place, and every H within 0.21 Å. A measured place of H is often rough, above all where it was found with X-rays, which hardly see H and put it too near the atom that it is bonded to.", "Measured: volume 12.73 Å³/atom (120 K, diffraction)."], "structure": {"cell": {"a": 6.145, "b": 7.131, "c": 12.81, "alpha": 86, "beta": 85.42, "gamma": 66.68}, "sites": [["Ga", "2i", 0.2478, 0.4724, 0.1949], ["C", "2i", 0.3087, 0.951, 0.35], ["C", "2i", 0.3065, 0.7907, 0.5315], ["C", "2i", 0.4574, 0.8005, 0.4329], ["C", "2i", 0.4603, 0.9687, 0.2535], ["C", "2i", 0.4875, 0.0961, 0.0257], ["H", "2i", 0.173, 0.8998, 0.3281], ["H", "2i", 0.1738, 0.732, 0.5154], ["H", "2i", 0.212, 0.9423, 0.5633], ["H", "2i", 0.2147, 0.1012, 0.3833], ["H", "2i", 0.3489, 0.9136, 0.9426], ["H", "2i", 0.4156, 0.6906, 0.5921], ["H", "2i", 0.3997, 0.1549, 0.5481], ["H", "2i", 0.4145, 0.9635, 0.7319], ["H", "2i", 0.4183, 0.2325, 0.9743], ["H", "2i", 0.4443, 0.1776, 0.783], ["H", "2i", 0.4556, 0.3509, 0.5996], ["Se", "2i", 0.2501, 0.1439, 0.1452], ["Cl", "2i", 0.0569, 0.7115, 0.0821], ["Cl", "2i", 0.0802, 0.5254, 0.3507], ["Cl", "2i", 0.381, 0.5687, 0.814]], "relaxed_in": "r²SCAN+rVV10", "before_relaxation": {"source": "a measured one from the Crystallography Open Database", "space_group": "P-1", "cell": {"a": 6.287, "b": 7.22, "c": 13.008, "alpha": 85.58, "beta": 84.83, "gamma": 65.54}, "sites": [["Ga", "2i", 0.249, 0.4711, 0.1932], ["C", "2i", 0.3085, 0.9519, 0.3459], ["C", "2i", 0.3102, 0.789, 0.5254], ["C", "2i", 0.4551, 0.803, 0.4275], ["C", "2i", 0.4575, 0.9663, 0.2489], ["C", "2i", 0.4846, 0.0971, 0.0258], ["H", "2i", 0.1881, 0.9076, 0.3271], ["H", "2i", 0.1977, 0.7351, 0.5096], ["H", "2i", 0.2256, 0.9249, 0.5529], ["H", "2i", 0.2269, 0.0883, 0.3749], ["H", "2i", 0.3638, 0.9182, 0.9501], ["H", "2i", 0.4138, 0.6981, 0.5769], ["H", "2i", 0.4228, 0.1538, 0.555], ["H", "2i", 0.4299, 0.9788, 0.7342], ["H", "2i", 0.4317, 0.2144, 0.9753], ["H", "2i", 0.4525, 0.1709, 0.7783], ["H", "2i", 0.4652, 0.3337, 0.6015], ["Se", "2i", 0.2524, 0.1467, 0.1436], ["Cl", "2i", 0.0639, 0.7071, 0.0807], ["Cl", "2i", 0.0782, 0.5256, 0.3455], ["Cl", "2i", 0.3866, 0.5767, 0.8136]]}}, "notes_on_the_results": {"notes": ["DFT reaches this structure both by itself and after a learned potential has taken the relaxation's first steps. No distortion of lower symmetry was looked for, except any that an order of spins or orbitals brings, so the crystal may be unstable against one.", "The strongest bonds, judged by their lengths, form separate Ga₂C₁₀H₂₂Se₂Cl₆ groups, and the shortest contact between those is H–H at 2.23 Å. Between atoms other than H it is C–Cl at 3.44 Å.", "The formation energy is relative to α-Ga, graphite, H₂ molecules, trigonal Se and Cl₂ molecules.", "The GaCl₃ in the mixture lies 5 meV per atom below a measured form, which is in space group C2/m (COD 8103997).", "No moments survive from a start with parallel spins.", "The band gap is indirect, from Γ to a point near k = (−0.15, 0.01, 0.1). At their nearest, the two edges' k-points lie 0.18 Å⁻¹ apart. The least direct gap lies at a point near k = (0.13, 0, −0.08). Here k is in the reciprocal axes of the conventional cell."]}, "run_times": {"relaxation_and_ground_state": ["The learned potential PET-MAD, first guess at the structure, which DFT may not use (42 atoms): 29 s on 4 vCPUs (AMD EPYC).", "r²SCAN+rVV10 single point, 2 runs (42 atoms, spin-polarised): 14 s (18 k-points) and 25 s (24 k-points) on 16 vCPUs (Intel Xeon).", "r²SCAN+rVV10 relaxation, 3 runs (42 atoms): from 13 s (90 k-points, 2 steps) to 40 s (18 k-points, 10 steps) on 16 vCPUs, summing to 68 s.", "r²SCAN+rVV10 single point with band energies, 2 runs (42 atoms, 24 k-points): 7 s (bands at 23 k-points) and 50 s (bands at 113 k-points) on 16 vCPUs.", "Together these used 46 vCPU-minutes."]}}